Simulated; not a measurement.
{"formula": "VPt6Al", "space_group": "P4/mmm", "property": "electric field gradients and quadrupole couplings", "method": {"name": "r²SCAN", "program": "dft", "known_error": "These runs use the DFT code's usual PAW data, as the ground state did."}, "notes": ["The gradients are for atoms at rest. Vzz is the tensor's principal value of largest size. A coupling is the size of eQVzz/h, for the isotope's tabulated quadrupole moment Q (Stone, IAEA, INDC(NDS)-0833, 2021). A site's number counts its element's sites in the structure's order.", "Spin–orbit coupling is left out, which can move the gradients at and beside Pt. In our tests it moved some heavy elements' by next to nothing, and Bi's in Bi₂Se₃ by over half.", "The gradients are those of the magnetic state, whose order, uneven filling of the orbitals or slight distortion can give a site a gradient or an asymmetry that the structure's symmetry forbids. Where it makes a site's atoms differ, the largest is given. An NQR line leaves out the hyperfine field of that order, which would split it.", "The remaining notes are on the crystal's structure and ground state.", "r²SCAN can give a metal moments that are too large, or that the real one lacks, and can choose the wrong order."], "caution": "Some of these results are doubtful; see the notes after them.", "values": {"sites": {"V": {"Vzz_1e21_V_per_m2": -2.67, "asymmetry": 0.0, "isotope": "51V", "quadrupole_coupling_size_MHz": 3.36, "highest_NQR_line_MHz": 0.72}, "Pt1": {"Vzz_1e21_V_per_m2": -7.17, "asymmetry": 0.0, "Vzz_axis": "along c"}, "Pt2": {"Vzz_1e21_V_per_m2": -10.8, "asymmetry": 0.0, "Vzz_axis": "along c"}, "Pt3": {"Vzz_1e21_V_per_m2": -9.22, "asymmetry": 0.08, "Vzz_axis": "at right angles to c"}, "Al": {"Vzz_1e21_V_per_m2": -0.01}}}, "structure": {"cell": {"a": 3.891, "c": 7.789}, "sites": [["V", "1a", 0, 0, 0], ["Pt", "1c", 0.5, 0.5, 0], ["Pt", "1d", 0.5, 0.5, 0.5], ["Pt", "4i", 0, 0.5, 0.2476], ["Al", "1b", 0, 0, 0.5]], "relaxed_in": "r²SCAN", "starting_structure": "a calculated one from the Alexandria database"}, "ground_state": {"method": "r²SCAN", "program": "dft", "energy_above_hull_meV_per_atom": 0, "magnetic_order": "antiferromagnetic"}, "notes_on_the_results": {"notes": ["By Löwdin's projections in the DFT code, Pt1's d orbitals hold 8.94 electrons, and dxy + dx²−y² − (dxz + dyz)/2 − dz² is 0.00, with z along the axis of Vzz; Pt2's d orbitals hold 8.99 electrons, and dxy + dx²−y² − (dxz + dyz)/2 − dz² is +0.05, with z along the axis of Vzz; Pt3's d orbitals hold 8.96 electrons, and dxy + dx²−y² − (dxz + dyz)/2 − dz² is +0.03, with z along the axis of Vzz. These counts move charge from anions to cations, so they compare only between sites with like neighbours, and to about 0.03 electron. A positive imbalance makes Vzz more positive, but uneven p orbitals, which aren't counted, often outweigh it.", "The gradient at Pt1, Pt2 and Pt3 is what is left of large parts that cancel.", "At V and Al, a coarser mesh of k-points may change the gradient by up to a quarter, or by 0.04 × 10²¹ V/m² where it is small.", "We haven't compared a gradient at Pt1, Pt2 and Pt3 with measurement, so the known error doesn't cover it.", "At Al the asymmetry comes out as 0.00, and 27Al's coupling and highest NQR line as 0.031 and 0.009 MHz. Only Vzz is given as a value, and it shows only that the gradient is near zero, since in a metal so small a one may be mostly the k-mesh's noise."]}, "run_times": {"this_property": ["r²SCAN single point with electric field gradients (16 atoms, 768 k-points, spin-polarised): 2.4 min on 16 vCPUs (Intel Xeon).", "r²SCAN single point with electric field gradients on a coarser k-mesh as a check (16 atoms, 392 k-points, spin-polarised): 2.5 min on 4 vCPUs (Intel Xeon).", "r²SCAN single point (16 atoms, 392 k-points, spin-polarised): 36 s on 16 vCPUs (AMD EPYC).", "Together these used 58 vCPU-minutes."]}}